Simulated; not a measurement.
{"formula": "MgAu6Zn8", "space_group": "R-3", "property": "Bader charges", "method": {"name": "r²SCAN, with Bader's analysis of the density", "program": "our DFT code", "known_error": "In our tests on over 100 crystals, our DFT code's and VASP's mean charges of an element differed by 0.01 e in the median, and by about 0.3 e at most, in perchlorates, where our DFT code's match a calculation with all the electrons."}, "notes": ["Sites are numbered by element in the order of the structure's list, and are given only where an element's atoms differ by 0.05 e or more.", "A Bader charge is not an oxidation state: in a salt it's usually smaller, and in an alloy it also counts how the atoms share the space.", "Our own script averages the atoms' charges, and gives any maximum of the density on a bond between two like atoms of a non-metal or metalloid to those atoms.", "Electrons between the atoms, as in an electride, count as an atom's unless the density has a maximum there.", "The values leave out spin–orbit coupling."], "values": {"mean_charges_e": {"Mg": 1.61, "Au": -0.95, "Zn": 0.51}, "charges_of_unlike_sites_e": {"Zn1": 0.57, "Zn2": 0.5}, "mean_basin_volumes_Å3": {"Mg": 5.9, "Au": 23.7, "Zn": 14.2}}, "structure": {"cell": {"a": 7.54, "c": 15.941}, "sites": [["Mg", "3a", 0, 0, 0], ["Au", "18f", 0.002, 0.341, 0.0555], ["Zn", "6c", 0, 0, 0.3314], ["Zn", "18f", 0.0007, 0.3255, 0.8816]], "relaxed_in": "r²SCAN", "starting_structure": "a calculated one from the Alexandria database"}, "ground_state": {"method": "r²SCAN", "program": "our DFT code", "energy_above_hull_meV_per_atom": 13, "magnetic_order": "none"}, "run_times": {"this_property": ["Our DFT code, r²SCAN single point with Bader charges (15 atoms, 7×7×7 k-mesh): 25 s on 16 vCPUs (Intel Xeon)."]}}